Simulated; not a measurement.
{"formula": "Sn4TeS3", "space_group": "Pm", "property": "Seebeck coefficient against doping and temperature", "of": {"carriers": "electrons"}, "method": {"name": "Boltzmann equation at a constant relaxation time, on HSE06's bands with spin–orbit coupling, as our own script fitted them to its levels and r²SCAN's", "program": "The DFT code and BoltzTraP2 26.3.1", "known_error": "In our tests on 16 doped crystals with gaps under 1 eV in r²SCAN, it missed 66 measured coefficients by 20 μV/K in the median, and nine in ten by under 70. Our checks add no k-points between the lines that a note describes, so a value can occasionally be off by several times what they show, above all where many bands cross near an edge, as in a supercell."}, "notes": ["Each mass is that of one parabolic band with as many electrons and the same conductivity or Seebeck coefficient. Those are of the electrons alone, and count the undoped crystal's own among them.", "The values without an axis are for grains of all orientations side by side. In so low a symmetry the axes are the conductivity's principal ones, which are found anew at each doping and temperature.", "While one sign of carrier conducts, the coefficient depends on how the relaxation time changes with energy, and not on its length. The second set of values has scattering in proportion to the density of states, which in doped crystals missed measurements by more, nearly always falling short, and sometimes had the wrong sign.", "Doping only moves the Fermi level in the static crystal's bands, which is crude at 10²¹ per cm³. Phonon drag and polarons are left out, and whether the crystal can be so doped or so heated isn't calculated.", "The remaining notes are on the crystal's structure and ground state.", "Without spin–orbit coupling, a narrow gap in r²SCAN+rVV10 of a compound of Sb, Te, Hg or Tl can be too wide as well as too narrow."], "caution": "Some of these results are doubtful; see the notes after them.", "values": {"net_doping_per_cm3": [1e+18, 1e+19, 1e+20, 1e+21], "seebeck_coefficient_microvolt_per_K": {"300 K": [-481, -288, -124, -45], "600 K": [-570, -390, -205, -86], "900 K": [-135, -428, -267, -122]}, "seebeck_coefficient_with_scattering_by_density_of_states_microvolt_per_K": {"300 K": [-403, -217, -76, -8], "600 K": [-489, -320, -145, -25], "900 K": [121, -319, -192, -49]}, "seebeck_coefficient_by_axis_microvolt_per_K": {"best conducting": {"300 K": [-473, -280, -116, -31], "600 K": [-565, -376, -191, -63], "900 K": [-284, -418, -242, -100]}, "second": {"300 K": [-497, -303, -135, -57], "600 K": [-607, -412, -226, -106], "900 K": [219, -485, -298, -138]}, "third": {"300 K": [-489, -298, -134, -54], "600 K": [-539, -405, -220, -101], "900 K": [-589, -377, -286, -136]}}, "conductivity_over_relaxation_time_1e18_per_ohm_m_s": {"300 K": [0.055, 0.54, 5.2, 48], "600 K": [0.052, 0.51, 5.0, 48], "900 K": [0.16, 0.52, 4.9, 46]}, "conductivity_over_relaxation_time_by_axis_1e18_per_ohm_m_s": {"best conducting": {"300 K": [0.1, 1.0, 9.1, 65], "600 K": [0.09, 0.89, 8.4, 61], "900 K": [0.21, 0.81, 7.5, 57]}, "second": {"300 K": [0.035, 0.35, 3.7, 49], "600 K": [0.038, 0.38, 3.9, 50], "900 K": [0.2, 0.42, 4.2, 50]}, "third": {"300 K": [0.026, 0.26, 2.7, 31], "600 K": [0.029, 0.27, 2.8, 32], "900 K": [0.085, 0.32, 2.9, 32]}}, "undoped_seebeck_coefficient_microvolt_per_K": {"300 K": 123, "600 K": 73, "900 K": 34}, "undoped_seebeck_coefficient_with_scattering_by_density_of_states_microvolt_per_K": {"300 K": 148, "600 K": 279, "900 K": 249}, "undoped_seebeck_coefficient_by_axis_microvolt_per_K": {"best conducting": {"300 K": 903, "600 K": 486, "900 K": 331}, "second": {"300 K": -415, "600 K": -201, "900 K": -140}, "third": {"300 K": -1110, "600 K": -709, "900 K": -589}}, "undoped_conductivity_over_relaxation_time_1e18_per_ohm_m_s": {"300 K": 6.4e-06, "600 K": 0.011, "900 K": 0.16}, "undoped_conductivity_over_relaxation_time_by_axis_1e18_per_ohm_m_s": {"best conducting": {"300 K": 9e-06, "600 K": 0.016, "900 K": 0.24}, "second": {"300 K": 8.3e-06, "600 K": 0.013, "900 K": 0.19}, "third": {"300 K": 2.1e-06, "600 K": 0.0037, "900 K": 0.062}}, "undoped_carriers_of_each_sign_per_cm3": {"300 K": 53000000000000.0, "600 K": 9.1e+16, "900 K": 1.4e+18}, "fermi_level_above_the_conduction_band_bottom_eV": {"300 K": [-0.07, -0.01, 0.08, 0.33], "600 K": [-0.21, -0.09, 0.05, 0.31], "900 K": [-0.32, -0.19, 0.0, 0.29]}, "conductivity_mass_in_electron_masses": {"300 K": [0.51, 0.52, 0.54, 0.58], "600 K": [0.55, 0.55, 0.56, 0.59], "900 K": [0.57, 0.57, 0.57, 0.61]}, "seebeck_mass_in_electron_masses": {"300 K": [0.91, 0.92, 1.0, 1.5], "600 K": [1.0, 1.0, 1.1, 1.5], "900 K": [1.2, 1.2, 1.2, 1.5]}, "highest_power_factor_over_relaxation_time_1e10_W_per_m_K2_s": {"300 K": 9.6, "600 K": 36, "900 K": 69}, "doping_at_that_power_factor_per_cm3": {"300 K": 1e+21, "600 K": 1e+21, "900 K": 1e+21}, "seebeck_coefficient_at_that_power_factor_microvolt_per_K": {"300 K": -45, "600 K": -86, "900 K": -122}, "with_a_coefficient_of_at_least_100_microvolt_per_K": {"highest_power_factor_over_relaxation_time_1e10_W_per_m_K2_s": {"300 K": 8.0, "600 K": 31}, "doping_at_that_power_factor_per_cm3": {"300 K": 1e+20, "600 K": 6e+20}, "seebeck_coefficient_at_that_power_factor_microvolt_per_K": {"300 K": -115, "600 K": -101}}, "gap_of_these_bands_eV": 0.66}, "structure": {"cell": {"a": 4.664, "b": 4.065, "c": 11.295, "beta": 90.16}, "sites": [["Sn", "1a", 0, 0, 0], ["Sn", "1a", 0.1955, 0, 0.4691], ["Sn", "1b", 0.4037, 0.5, 0.7254], ["Sn", "1b", 0.702, 0.5, 0.2116], ["Te", "1a", 0.8493, 0, 0.7415], ["S", "1a", 0.3414, 0, 0.2413], ["S", "1b", 0.351, 0.5, 0.9572], ["S", "1b", 0.8361, 0.5, 0.4359]], "relaxed_in": "r²SCAN+rVV10", "starting_structure": "a calculated one, made by putting other elements into a structure from the Materials Project or the Crystallography Open Database and relaxing it with the learned potential PET-OMat"}, "ground_state": {"method": "r²SCAN+rVV10", "program": "dft", "energy_above_hull_meV_per_atom": 32, "magnetic_order": "none"}, "notes_on_the_results": {"notes": ["The bands are r²SCAN's, corrected by a fit to HSE06's own levels at 53 k-points. Near the edges the fit misses a point that is left out of it by about 4 meV, on average.", "The bands have a gap of 0.66 eV, against a gap of 0.56 eV in r²SCAN with spin–orbit coupling. HSE06 was made self-consistent on a thin k-mesh, which can widen a narrow gap by about 0.05 eV.", "Within 0.3 eV of their bottom, the conduction bands have minima at the zone-boundary point k = (0, 0.5, 0) (one valley), at a point near k = (0.13, 0.5, −0.03) (2 valleys, in one spin–orbit branch, 0.06 eV higher), at a point near k = (0, 0.34, 0) (2 valleys, in one spin–orbit branch, 0.08 eV higher), at a point near k = (0.13, 0.5, −0.03) (2 valleys, in one spin–orbit branch, 0.17 eV higher) and further off at other points. Here k is in the reciprocal axes of the conventional cell. Valleys with a barrier of under 15 meV between them count as one. Where the coupling parts the spins, a valley that is named for a point may lie beside it. Where two bands cross, the interpolation can make the crossing look like a valley.", "The sums count the calculated bands' states within 1.2 eV of the band edges, with BoltzTraP2's limit on the Fermi function's argument (fd._FD_XMAX) set to 60. For the second set, our script finds the mean squared velocity at each energy in bins of 0.005 meV, on up to eight randomly shifted k-meshes.", "BoltzTraP2 interpolated the bands from 1,502 k-points that symmetry leaves distinct, and misses further points near the edges by about 2 meV. The crystal's lattice planes lie up to 11.3 Å apart, so each k-point near a band edge was put on a line of 12 across the zone, at right angles to those planes. As a check, the sums were repeated with lines of half as many, and with a Fourier series that is smoother from one line to the next, each time with other random shifts. That changes the given tables of Seebeck coefficients and conductivities by 3% or less, with a coefficient's size taken as at least 86 μV/K and at most 500.", "The undoped crystal's own electrons and holes change the coefficient by 10 μV/K or more up to 10¹⁸ per cm³ at 600 K and up to 10¹⁹ at 900 K, and the second set's often at heavier doping and lower temperature too. Those values hang on the gap, and on giving electrons and holes the same relaxation time.", "The undoped values hang on the gap, and the coefficient above all on the assumption that electrons and holes have the same relaxation time. At 300 and 600 K they hold only for a perfect crystal, since a real one's defects can outnumber so few carriers.", "The highest power factor is sought among the dopings of 10¹⁷ to 10²¹ per cm³ that give the coefficient the carriers' own sign, and leave the Fermi level within 0.5 eV of the gap. At 300, 600 and 900 K it is still rising at one of those limits. At 300 and 600 K its coefficient is under 100 μV/K in size, so the carriers' own conduction of heat would leave a poor thermoelectric."]}, "run_times": {"this_property": ["r²SCAN single point, 2 runs (8 atoms): 9 s (50 k-points) and 20 s (192 k-points) on 4 vCPUs (AMD EPYC).", "r²SCAN single point with band energies (8 atoms, 100 k-points, bands at 176 k-points): 14 s on 16 vCPUs (AMD EPYC).", "r²SCAN single point with band energies, 2 runs (8 atoms, 100 k-points): 19 s (bands at 54 k-points) and 24 s (bands at 11 k-points) on 4 vCPUs (AMD EPYC).", "r²SCAN+SOC single point with band energies, 9 runs (8 atoms, 100 k-points): from 8 s (bands at 8 k-points) to 70 s (bands at 103 k-points) on 16 vCPUs, summing to 4.3 min.", "Gaussian-process model of a hybrid's correction to the bands, 3 runs: 3 to 4 s each on 4 vCPUs (AMD EPYC), summing to 10 s.", "HSE06+SOC single point with band energies, 2 runs (8 atoms, 18 k-points, light settings): 2.1 min (bands at 20 k-points) and 2.3 min (bands at 25 k-points) on 16 vCPUs (AMD EPYC).", "r²SCAN+SOC single point with band energies, 6 runs (8 atoms, 100 k-points, bands at 147 k-points): 48 s to 2.2 min each on 16 vCPUs (Intel Xeon), summing to 8.7 min.", "BoltzTraP2, band interpolation and Boltzmann transport (8 atoms, 14 bands, 1,502 irreducible k-points): 1.8 min on 16 vCPUs (AMD EPYC).", "BoltzTraP2, band interpolation and Boltzmann transport, 2 runs (8 atoms, 14 bands): 63 s (1,178 irreducible k-points) and 81 s (1,502 irreducible k-points) on 4 vCPUs (AMD EPYC).", "BoltzTraP2, band interpolation and search for valleys (8 atoms, 14 bands, 626 irreducible k-points): 27 s on 4 vCPUs (AMD EPYC).", "Together these used 5.5 vCPU-hours."]}}